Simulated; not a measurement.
{"formula": "BeO", "space_group": "P6_3mc", "property": "point defect", "of": {"defect": "interstitial Li"}, "method": {"name": "HSE06 supercell at one k-point, with the atoms relaxed from where r²SCAN left them after a search in PBEsol, and corrected for its size, with r²SCAN's changes of energy in a larger supercell of 224 atoms", "program": "VASP 6.6.1, with our DFT code for the band gap and the permittivities, and pydefect 0.10.1 for the correction", "known_error": "This sort of defect wasn't checked systematically, but donors' levels deeper than 0.1 eV were 0.3 eV from measured ones on average, and anion vacancies' 0.5 eV; those tests had no larger supercell and no relaxation in the hybrid."}, "notes": ["Charges from +1 to −1 were calculated, in a supercell of 104 atoms whose images lie 9.7 Å apart. There, at one mean-value k-point, away from Γ, VASP relaxed five defect structures with PBEsol, and then, with r²SCAN, the best at each charge that the defect held. A relaxation stops, often at its first step in the second functional, once it is predicted to gain under 4 meV more in the first or 8 meV in the second, and that gain is counted. One that runs out of steps may have up to 50 meV left. The size correction (after Kumagai and Oba) uses a static permittivity of 6.7 to 7.5 by axis.", "Only the nearest neighbours are listed, so longer bonds may be left out.", "The remaining notes are on the crystal's structure and ground state.", "The gap in r²SCAN is typically 20 to 30% too narrow, by our tests."], "caution": "Some of these results are doubtful; see the notes after them.", "values": {"host_band_gap_eV": 9.57, "stable_charges": [1, 0], "further_charges_may_be_stable": true, "transition_levels": [{"charges": "+1/0", "above_valence_band_eV": 8.53, "below_conduction_band_eV": 1.04}], "capture_of_a_carrier": {"charge_before": 0, "captures": "hole", "zero_phonon_line_eV": 8.53, "relaxation_energy_eV": 2.95, "mean_phonon_energy_meV": 92, "huang_rhys_factor": 31.9, "classical_barrier_to_nonradiative_capture_eV": 2.64, "emission_peak_if_radiative_eV": 5.58, "emission_width_at_300_K_eV": 1.26}}, "structure": {"cell": {"a": 2.691, "c": 4.37}, "sites": [["Be", "2b", "1/3", "2/3", 0], ["O", "2b", "1/3", "2/3", 0.3777]], "relaxed_in": "r²SCAN", "starting_structure": "a measured one from the Crystallography Open Database"}, "ground_state": {"method": "r²SCAN", "program": "our DFT code", "energy_above_hull_meV_per_atom": 0, "magnetic_order": "none"}, "notes_on_the_results": {"notes": ["VASP then relaxed the perfect cell and two of the defect's structures in HSE06, on the same lattice. The perfect cell's atoms hardly moved. The valence-band top is the perfect cell's highest level, moved by r²SCAN's step from its k-point to the true top, and the gap of 9.6 eV is HSE06's by our DFT code.", "With r²SCAN, VASP also relaxed the states that are stable or nearly so in a larger supercell, of 224 atoms whose images lie 12.5 Å apart, and corrected them likewise. That changed their energies by −0.02 eV at +1 and −0.02 eV at 0. HSE06 wasn't run in that cell, and its energies at those charges are given the same changes.", "As the Fermi level rises through the gap, the defect's charge goes from +1 to 0. (+1/0) lies 8.53 eV above the valence-band top and 1.04 eV below the conduction-band bottom. No negative state was found to be stable in the gap (but no starting structure put a second electron into the first one's distortion).", "Counting from the valence-band top, the study from r²SCAN's energies, in the same gap, has (+1/0) at 7.89 eV. That study's energy at a charge of 0 isn't plain r²SCAN's, whose self-interaction tends to spread a carrier. The trapped electron's energy is taken from its orbital, as calculated in the same structure without that carrier. Not all of that study's levels are settled.", "At a charge of +1, it has 6 O at 1.78 to 2.01 Å and 3 Be at 1.91 Å. At a charge of 0, with one unpaired electron and 42% of the atoms' spin on one Be, it has 6 O at 1.79 to 2.04 Å and 3 Be at 1.89 to 1.97 Å.", "The defect's own relaxation in HSE06 gained 0.00 eV at +1 and 0.02 eV at 0. With self-interaction taken out, the study in r²SCAN traps an electron 1.69 eV from the conduction-band bottom, at a charge of 0. Methods can differ by half an eV or more on such a carrier, even on one structure.", "At a charge of 0 the defect can capture a hole from the valence-band top, which frees 8.53 eV. The atoms then move, by 2.4 amu^½ Å in mass-weighted distance, and give 2.95 eV to phonons, so the emission peaks at 5.58 eV. Of that relaxation, 0.39 eV is the correction for the cell's size, mostly for the ions' polarisation beyond it. The motion and its forces are only those within the cell. By the forces that set off that motion, the phonons' mean energy is 92 meV, and so the Huang–Rhys factor is 32. That makes the band 1.23 eV wide at half its height in the cold, and 1.26 eV at 300 K. The two states' parabolas cross 2.6 eV up, which is the classical barrier to capture without light. Any error in HSE06's gap passes into these energies. Stiff modes rule the phonons' mean energy, so the Huang–Rhys factor is a lower bound. In our one test, HSE06 put the emission of C in GaN 0.6 eV too low.", "HSE06 often makes so wide a gap too narrow, by a few tenths of an eV or, in the widest, by over 2 eV, so levels may lie further from one edge or both than is given, and one just inside the true gap may be missed."]}, "run_times": {"this_property": ["Our DFT code, r²SCAN single point (4 atoms, 486 k-points): 7 s on 4 vCPUs (Intel Xeon Platinum 8259CL).", "Our DFT code, HSE06 single point (4 atoms, 245 k-points): 2 s on 16 vCPUs (AMD EPYC).", "Our DFT code, r²SCAN single point with band energies (4 atoms, 847 k-points, bands at 4 k-points): 4 s on 4 vCPUs (AMD EPYC).", "Our DFT code, r²SCAN DFPT Γ-point phonons, permittivity and Born charges with their ground state (4 atoms, 486 k-points, 486-point k-mesh for the density and further k-points of its own for the field's response): 9 s on 4 vCPUs (AMD EPYC).", "pydefect, finite-size charge corrections, 15 runs: 2 to 5 s each on 4 vCPUs, summing to 37 s.", "Its runs, timed or not, include those on the perfect crystal, and the semilocal search for the defect's structures."]}}